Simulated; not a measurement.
{"formula": "ZnGeF6", "space_group": "R-3", "property": "Seebeck coefficient against doping and temperature", "of": {"carriers": "holes"}, "method": {"name": "Boltzmann equation at a constant relaxation time, on r²SCAN's bands with spin–orbit coupling", "program": "The DFT code and BoltzTraP2 26.3.1", "known_error": "In our only tests with gaps over 1 eV in r²SCAN, on three oxides and TiCoSb, whose gaps reach 2.2 eV, it fell short of all 14 measured coefficients, typically by a third."}, "notes": ["BoltzTraP2 interpolated the bands from 209 k-points that symmetry leaves distinct, and misses further points near the edges by about 1 meV.", "Each mass is that of one parabolic band with as many holes and the same conductivity or Seebeck coefficient.", "The values without an axis are for grains of all orientations side by side.", "While one sign of carrier conducts, the coefficient depends on how the relaxation time changes with energy, and not on its length. The second set of values has scattering in proportion to the density of states, which in doped crystals missed measurements by more, nearly always falling short, and sometimes had the wrong sign.", "Doping only moves the Fermi level in the static crystal's bands, which is crude at 10²¹ per cm³. Phonon drag and polarons are left out, and whether the crystal can be so doped or so heated isn't calculated.", "The remaining notes are on the crystal's structure and ground state.", "The gap of a halide in r²SCAN is typically 25 to 35% too narrow, by our tests."], "caution": "Some of these results are doubtful; see the notes after them.", "structure": {"cell": {"a": 4.96, "c": 13.279}, "sites": [["Zn", "3a", 0, 0, 0], ["Ge", "3b", 0, 0, 0.5], ["F", "18f", 0.0226, 0.3869, 0.2451]], "relaxed_in": "r²SCAN", "starting_structure": "a calculated one, made by putting other elements into a structure from the Materials Project or the Crystallography Open Database and relaxing it with the learned potential PET-OMat"}, "values": {"net_doping_per_cm3": [1e+18, 1e+19, 1e+20, 1e+21], "seebeck_coefficient_microvolt_per_K": {"300 K": [869, 671, 472, 275], "600 K": [911, 713, 514, 315], "900 K": [923, 724, 526, 326]}, "seebeck_coefficient_with_scattering_by_density_of_states_microvolt_per_K": {"300 K": [828, 630, 432, 241], "600 K": [912, 714, 516, 318], "900 K": [934, 736, 537, 338]}, "seebeck_coefficient_by_axis_microvolt_per_K": {"a": {"300 K": [872, 674, 476, 278], "600 K": [914, 716, 517, 318], "900 K": [925, 727, 528, 329]}, "c": {"300 K": [864, 666, 468, 270], "600 K": [908, 709, 511, 312], "900 K": [919, 721, 522, 323]}}, "conductivity_over_relaxation_time_1e18_per_ohm_m_s": {"300 K": [0.0039, 0.039, 0.39, 3.8], "600 K": [0.0027, 0.027, 0.27, 2.7], "900 K": [0.0021, 0.021, 0.21, 2.1]}, "conductivity_over_relaxation_time_by_axis_1e18_per_ohm_m_s": {"a": {"300 K": [0.0034, 0.034, 0.33, 3.3], "600 K": [0.0024, 0.024, 0.24, 2.4], "900 K": [0.0019, 0.019, 0.19, 1.9]}, "c": {"300 K": [0.005, 0.05, 0.5, 4.8], "600 K": [0.0034, 0.034, 0.34, 3.3], "900 K": [0.0026, 0.026, 0.26, 2.5]}}, "fermi_level_below_the_valence_band_top_eV": {"300 K": [-0.2, -0.14, -0.08, -0.02], "600 K": [-0.46, -0.34, -0.22, -0.1], "900 K": [-0.73, -0.55, -0.37, -0.19]}, "conductivity_mass_in_electron_masses": {"300 K": [7.2, 7.2, 7.3, 7.5], "600 K": [10, 10, 10, 11], "900 K": [13, 13, 13, 14]}, "seebeck_mass_in_electron_masses": {"300 K": [18, 18, 18, 18], "600 K": [13, 13, 13, 12], "900 K": [9.3, 9.3, 9.2, 9.0]}, "highest_power_factor_over_relaxation_time_1e10_W_per_m_K2_s": {"300 K": 29, "600 K": 27, "900 K": 22}, "doping_at_that_power_factor_per_cm3": {"300 K": 1e+21, "600 K": 1e+21, "900 K": 1e+21}, "seebeck_coefficient_at_that_power_factor_microvolt_per_K": {"300 K": 275, "600 K": 315, "900 K": 326}, "gap_of_these_bands_eV": 5.51}, "ground_state": {"method": "r²SCAN", "program": "dft", "energy_above_hull_meV_per_atom": 0, "magnetic_order": "none"}, "notes_on_the_results": {"notes": ["The holes are so heavy that they may hop rather than move in bands, which the calculation assumes.", "The bands have a gap of 5.51 eV, against a gap of 5.52 eV without spin–orbit coupling.", "Within 0.3 eV of their top, the valence bands have maxima at the zone-boundary point k = (0, 0.5, 1) (3 valleys), at Γ (one valley, 0.01 eV lower) and at the zone-boundary point k = (0, 0.5, 1) (3 valleys, 0.04 eV lower). Here k is in the reciprocal axes of the conventional cell. Valleys with a barrier of under 15 meV between them count as one.", "The highest power factor is sought among the dopings of 10¹⁷ to 10²¹ per cm³ that give the coefficient the carriers' own sign, and leave the Fermi level within 0.5 eV of the gap. At 300, 600 and 900 K it is still rising at one of those limits."]}, "run_times": {"this_property": ["r²SCAN+SOC single point with band energies, 3 runs (8 atoms, 100 k-points): from 6 s (bands at 27 k-points) to 12 s (bands at 140 k-points) on 16 vCPUs (Intel Xeon), summing to 28 s.", "BoltzTraP2, band interpolation and Boltzmann transport (8 atoms, 9 bands, 209 irreducible k-points): 11 s on 4 vCPUs (AMD EPYC).", "BoltzTraP2, band interpolation and search for valleys (8 atoms, 9 bands, 209 irreducible k-points): 3 s on 4 vCPUs (AMD EPYC).", "Together these used 8.4 vCPU-minutes."]}}